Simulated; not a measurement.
{"step": "NH3* → NH2* + H*", "covered_by": "(Cp)*, 3 in the cell, or 1.6 a nm²", "abbreviations": {"Cp": "cyclopentadienyl, C5H5"}, "face": "Ir(211)", "about": "Part of a network of reactions for the thermal atomic layer deposition of Ir on itself. The slab was cut from the crystal at rev-vdW-DF2's lattice (a = 3.859 Å), and is 8.5 Å thick, with its lowest 50% of atoms held. It has (111) terraces three atoms wide, between (100) steps. In rev-vdW-DF2's tests of this slab with Cl, CO and an adatom, a finer k-mesh than the energies' moved an energy of adsorption by up to 0.008 eV (0.4%), a wider cell (where the site was the same) by 0.009 eV (0.5%), and more held layers by 0.02 eV (1.2%), where the percentages are of those energies' mean size.", "method": "Plane-wave PAW DFT in our DFT code. rev-vdW-DF2 made the structures and vibrations, from starts that learned potentials proposed, and r²SCAN+rVV10, optB88-vdW and RPBE are single points on those structures. optB88-vdW is close kin to rev-vdW-DF2, so their agreement shows little. RPBE has no dispersion, so it binds large fragments too weakly, to the slab and to each other. A star marks what is adsorbed. Energies are electronic, with no zero-point energy unless they say so. PET-MAD ran with D3 dispersion. The slab is Ir120, with its lowest 60 atoms held, in a cell of 1.82 nm² by 25 Å, with a dipole correction. Its k-mesh is 2×2 shifted for structures and 2×2 shifted for energies, which are extrapolated from a Gaussian smearing of 0.2 eV. Each energy had a search for lower electronic states. rev-vdW-DF2's also tested for a magnet, and the other methods have spin only where it found one. In a bond or a structure the slab's atoms are marked (s) and the layer's (l), and z is from the slab's highest atom under the layer alone. Atoms count as bonded within 1.22 times the sum of their covalent radii plus 0.1 Å, and hollows of different stacking aren't told apart. Wavenumbers are with the slab held still, so by the reduced mass the stretch of a bond to one of its atoms is too low, by up to about half where that atom is much the lighter. The layer is held still too, so the stretch of a heavy atom's bond to one of its light atoms can be several times too low. The layer's copies are spectators, and whatever the equation names is added to them. Every structure has that same count, which stay whole on the slab but are arranged anew, and its energy is taken against the layer alone, as its own search arranged it, which needn't be the lowest way. What is added can squeeze the spectators into the rest of a small cell, which can cost more than on a wide face at this coverage. Only a metal atom that is added, bare or in a complex, may bond to spectators, and not if one of its ligands is their like. Any other bond to one counts as another species, and so as another step. Whether such a layer would form, or last at a process's temperature, isn't tested here. Each reactant and product is at its lowest found, in a cell of its own with the whole layer.", "the_layer_alone_in_rev-vdW-DF2": {"copies_by_their_bonds": {"C to 1 Ir (×5)": 3}}, "search": "The learned potential PET-MAD began 18 scans and 40 guesses with the bonds half made, tried tops in 112 further arrangements of the spectators, and refined the lowest. DFT tried 3 of its lowest paths, and a lower one may exist. Moves between sites, of the spectators too, are taken to be faster than the step.", "known_errors": ["Against 15 barriers of small molecules on Ru, Rh, Ir and NiAl, derived from measurements (three are those of functionals that match molecular beams, one of them RPBE), the mean absolute error was 0.41 eV (46% of the mean size) in rev-vdW-DF2, 0.50 (55%) in r²SCAN+rVV10, 0.35 (39%) in optB88-vdW and 0.16 (18%) in RPBE. On average rev-vdW-DF2 put the 7 from the gas 0.56 eV (77%) too low, the 5 splittings on the surface 0.29 eV (31%) too low and the 3 recombinations 0.28 eV (22%) too high. In rev-vdW-DF2, 29 differences between them of over 0.2 eV (0.87 on average) were 58% off, and 86% had the right sign. So rev-vdW-DF2 missed our pass mark (0.2 eV and 25%, with differences under 50% off and 85% right in sign). RPBE met it. Trends between faces are barely tested. No measured case had a halogen, a precursor or a large ligand, or was on Mo or a silicide.", "That check is of clean faces. Among spectators only two values were checked, water's binding among O on Ru and CO's barrier to burning among O on Rh (with 0.44 of a layer, against the measured 0.5), and the mean absolute error was 0.18 eV (20% of the mean size) in rev-vdW-DF2, 0.33 (37%) in r²SCAN+rVV10, 0.18 (21%) in optB88-vdW and 0.27 (30%) in RPBE. These are too few for a pass.", "A lower arrangement may exist. A fragment that is no step's reactant has seldom had such a start.", "Of 161 random states and tops on covered faces, a search twice as long from another seed found one lower by over 0.1 eV for 29 (18%), by 1.12 eV at most, and only a higher one for 25. It found one for 1 of the 2 that had none.", "In 14 random cases with no spin in the narrower cells, VASP's r²SCAN+rVV10 gave the saddles' heights over their two ends within 0.008 eV of this program's on average (1.0% of their mean size), and 0.04 eV at worst."], "outcome": "The top is a saddle that was converged on DFT's forces, with a negative curvature along its mode. DFT relaxations from its two sides gave the structures before and after it. Those could stop at 0.05 eV/Å, so either may be a shelf and no true minimum.", "top_above_the_reactants_eV": {"covered": {"rev-vdW-DF2": 0.98, "r²SCAN+rVV10": 1.06, "optB88-vdW": 0.98, "RPBE": 1.02, "range": "0.08 eV, 8% of their mean size (0.08 eV without RPBE)"}, "clean": {"rev-vdW-DF2": 0.92, "r²SCAN+rVV10": 0.9, "optB88-vdW": 0.96, "RPBE": 0.99}}, "top_above_the_free_molecule_eV": {"covered": {"rev-vdW-DF2": -0.2, "r²SCAN+rVV10": -0.29, "optB88-vdW": -0.18, "RPBE": 0.37, "range": "0.66 eV, 254% of their mean size (0.11 eV without RPBE)", "signs": "differ, but only by RPBE's"}, "clean": {"rev-vdW-DF2": -0.54, "r²SCAN+rVV10": -0.73, "optB88-vdW": -0.47, "RPBE": 0.04}}, "top_above_the_products_eV": {"covered": {"rev-vdW-DF2": 1.66, "r²SCAN+rVV10": 1.83, "optB88-vdW": 1.63, "RPBE": 1.62, "range": "0.21 eV, 12% of their mean size (0.20 eV without RPBE)"}, "clean": {"rev-vdW-DF2": 1.53, "r²SCAN+rVV10": 1.61, "optB88-vdW": 1.53, "RPBE": 1.52}}, "reaction_energy_eV": {"covered": {"rev-vdW-DF2": -0.68, "r²SCAN+rVV10": -0.78, "optB88-vdW": -0.64, "RPBE": -0.6, "range": "0.18 eV, 27% of their mean size (0.14 eV without RPBE)", "signs": "agree"}, "clean": {"rev-vdW-DF2": -0.61, "r²SCAN+rVV10": -0.71, "optB88-vdW": -0.57, "RPBE": -0.53}}, "rise_of_the_top_from_the_clean_face_eV": {"rev-vdW-DF2": 0.34, "r²SCAN+rVV10": 0.44, "optB88-vdW": 0.29, "RPBE": 0.33, "range": "0.15 eV, 43% of their mean size (0.15 eV without RPBE)", "signs": "agree"}, "rates": {"about": "By transition-state theory, at kT/h over the highest in free energy of the top and the two sides, with no tunnelling, diffusion or count of equivalent paths. Where two fragments meet, a constant is per site, and is to be multiplied by both coverages. The adsorbate's atoms vibrate harmonically on a rigid slab, with imaginary modes and those under 50 cm⁻¹ raised to that, which understates the entropy of what is loosely bound. They leave out the layer's own vibrations and the entropy of its arrangements.", "°C": [200, 300, 400], "forward": {"rev-vdW-DF2_zero_point_change_to_the_top_eV": -0.22, "rev-vdW-DF2_prefactor_over_the_top_at_300_°C_per_s": "3.4e+12", "log10_rate_constant_per_s": {"rev-vdW-DF2": [4.4, 5.9, 6.9], "r²SCAN+rVV10": [3.6, 5.2, 6.4], "optB88-vdW": [4.4, 5.9, 6.9], "RPBE": [4.0, 5.5, 6.6], "range": [0.8, 0.7, 0.5], "range_without_RPBE": [0.8, 0.7, 0.5]}}, "backward": {"rev-vdW-DF2_zero_point_change_to_the_top_eV": -0.08, "rev-vdW-DF2_prefactor_over_the_top_at_300_°C_per_s": "3.3e+13", "log10_rate_constant_per_s": {"rev-vdW-DF2": [-3.4, -0.4, 1.8], "r²SCAN+rVV10": [-5.2, -1.9, 0.5], "optB88-vdW": [-3.0, 0.0, 2.0], "RPBE": [-3.0, 0.0, 2.1], "range": [2.2, 1.9, 1.6], "range_without_RPBE": [2.2, 1.9, 1.5]}}, "from_the_gas": {"about": "Of an ideal gas that is trapped at every collision, and then either leaves or takes this step, on 15 sites a nm². It assumes a free way to where the path begins, which may be a ready hole in the layer, so the real chance may be orders of magnitude lower.", "collisions_per_site_and_s_at_10_Pa": [20000.0, 18000.0, 16000.0], "log10_chance_per_collision_if_the_way_in_is_free": {"rev-vdW-DF2": [-0.1, -0.3, -0.4], "r²SCAN+rVV10": [0.0, -0.1, -0.1], "optB88-vdW": [-0.2, -0.3, -0.5], "RPBE": [-5.5, -5.0, -4.5], "range": [5.5, 4.9, 4.4], "range_without_RPBE": [0.2, 0.2, 0.4]}}}, "in_rev-vdW-DF2": {"apart": {"NH3*": "N to 1 Ir", "H*": "H to 2 Ir", "NH2*": "N to 2 Ir"}, "along_the_path": {"before": {"eV_against_the_top_on_the_structures_mesh": -0.96, "parting_N1–H3_Å": 1.03, "bonded": "N to 1 Ir"}, "top": {"eV_against_the_top_on_the_structures_mesh": 0.0, "parting_N1–H3_Å": 1.56, "bonded": "N to 1 Ir; H to 1 Ir"}, "after": {"eV_against_the_top_on_the_structures_mesh": -0.95, "parting_N1–H3_Å": 4.08, "bonded": "N to 1 Ir; H to 2 Ir"}}, "at_the_top": {"bonds_to_the_slab_Å": {"N1–Ir(s)": [2.03], "H3–Ir(s)": [1.71]}, "own_bonds_Å": {"N1–H2": 1.02, "N1–H4": 1.02}, "bader_charge_e": -0.11, "bader_charges_e": {"N1": -0.96, "H2": 0.37, "H3": 0.1, "H4": 0.37}, "work_function_eV": {"the_layer_alone": 4.24, "with_it": 4.03}, "wavenumbers_cm-1": "997i 71 141 331 491 575 697 781 1421 1463 3356 3480", "to_the_nearest_spectators_Å": ["N1–H(l) 3.49", "H2–H(l) 3.62", "H3–H(l) 5.08"], "structure_Å": "N1 0.00 0.00 1.72; H2 0.99 -0.06 1.99; H3 -0.21 1.47 1.23; H4 -0.63 -0.08 2.52; Ir(s) -0.53 -0.78 -0.08; Ir(s) -1.13 1.88 -0.14; H(l) -1.65 -3.05 2.10; H(l) 4.57 0.18 2.37; H(l) 3.55 4.77 2.09"}}, "notes": ["Some of the clean face's values are from a cell of another width."], "doubts": ["The barrier to getting through the layer from the gas has no estimate here, and may be what limits this step."], "run_times": ["a search for a fragment's layers with the learned potential PET-MAD (220 atoms): 7,544 s on 16 vCPUs (AMD EPYC).", "anneals by molecular dynamics, and relaxations with a learned potential, and not DFT (150 atoms): 92 s on one shared H100.", "relaxations with a learned potential, and not DFT (150 atoms): 2 s on one shared H100.", "rev-vdW-DF2 relaxation of a slab in our DFT code, 4 runs (150 atoms): 554 to 1,380 s each on 16 vCPUs (AMD EPYC).", "rev-vdW-DF2 single point on a slab in our DFT code, with a search for lower electronic states, 4 runs (150 to 154 atoms): 77 to 819 s each on 16 vCPUs (AMD EPYC, Intel Xeon).", "a search for a fragment's poses with the learned potential PET-MAD (124 atoms): 221 s on 16 vCPUs (Intel Xeon).", "a search for a step's saddles with the learned potential PET-MAD, 2 runs (124 to 154 atoms): 1,460 to 1,713 s each on 16 vCPUs (AMD EPYC).", "a search for a fragment's poses among spectators with the learned potential PET-MAD (154 atoms): 611 s on 16 vCPUs (AMD EPYC).", "rev-vdW-DF2 search for a saddle and its ends in our DFT code, with the learned potential PET-MAD choosing the steps (154 atoms): 2,510 s on 16 vCPUs (AMD EPYC).", "r²SCAN+rVV10 single point on a slab in our DFT code, with a search for lower electronic states, 2 runs (150 to 154 atoms): 275 to 482 s each on 16 vCPUs (AMD EPYC, Intel Xeon).", "optB88-vdW single point on a slab in our DFT code, with a search for lower electronic states, 2 runs (150 to 154 atoms): 216 to 316 s each on 16 vCPUs (Intel Xeon).", "RPBE single point on a slab in our DFT code, with a search for lower electronic states, 2 runs (150 to 154 atoms): 76 to 102 s each on 16 vCPUs (AMD EPYC, Intel Xeon).", "rev-vdW-DF2 force constants of an adsorbate by finite differences in our DFT code (154 atoms): 868 s on 16 vCPUs (AMD EPYC)."]}